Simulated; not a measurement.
{"formula": "Pd12PtSb3", "space_group": "P4/mmm", "property": "relaxed structure and formation energy", "method": {"name": "r²SCAN", "program": "dft", "known_error": "On alloys and other crystals with few anions or none in our tests, it missed measured formation enthalpies by 0.05 eV per atom and volumes by 1.5% on average. Its competing phases and elements may have used any of our builds. Put on one zero, their energies agreed within 0.13 meV per atom in nine of ten, but about one magnetic run in fifty ended in another state."}, "notes": ["A learned potential took the relaxation's first steps, and DFT finished it. No distortion of lower symmetry was looked for, except any that an order of spins or orbitals brings, so the crystal may be unstable against one.", "The values with spin–orbit coupling rest on a further run, with no atom moved. All the others leave it out.", "The hull is built from a list of measured and predicted phases of these elements, in the same method. Most of those were relaxed by a learned potential and then loosely by DFT, which in a few left the potential's cell as it was.", "In our tests the cohesive energies of 22 transition metals missed by 0.4 eV per atom on average, and a compound carries its elements' errors in proportion.", "The states at the Fermi level are averaged over about 0.1 eV.", "A label such as Pd1 counts that element's sites, in the structure's order.", "The formation energy is relative to fcc Pd (ferromagnetic in r²SCAN, unlike the real metal; the moments lower that metal by about 10 meV per Pd atom), fcc Pt and rhombohedral Sb.", "Our list of phases has no other structure of this formula, so none was compared."], "values": {"formation_energy_eV_per_atom": -0.303, "energy_above_hull_meV_per_atom": 34, "cohesive_energy_eV_per_atom": 4.21, "band_gap_eV": 0.0, "states_at_fermi_level_per_eV_per_atom": 0.3, "unenhanced_sommerfeld_coefficient_mJ_per_K2_per_mol_of_atoms": 0.71, "density_g_per_cm3": 11.97, "volume_Å3_per_atom": 15.94, "magnetic_order": "none", "formation_energy_with_spin_orbit_eV_per_atom": -0.296, "band_gap_with_spin_orbit_eV": 0.0, "states_at_fermi_level_with_spin_orbit_per_eV_per_atom": 0.36, "dimensions_of_bonding": 3, "is_polar": false, "nearest_neighbours_Å": {"Pd–Sb": 2.71, "Pd–Pd": 2.8, "Pd–Pt": 2.8}, "neighbours": {"Pd1": "8 Pd at 2.80 Å and 4 Pt at 2.82 Å [cuboctahedron]", "Pd2 and Pd3": "4 Sb at 2.82 to 2.83 Å and 8 Pd at 2.80 to 2.88 Å [cuboctahedron]", "Pd4": "2 Sb at 2.71 Å, 8 Pd (2 at 2.80, 4 at 2.82 and 2 at 2.88 Å) and 2 Pt at 2.80 Å [cuboctahedron]", "Pd5": "8 Pd (2 at 2.80 and 6 at 2.82 Å) and 4 Sb (2 at 2.82 and 2 at 2.98 Å) [cuboctahedron]", "Pt": "12 Pd (8 at 2.80 and 4 at 2.82 Å) [cuboctahedron]", "Sb1 and Sb2": "12 Pd at 2.71 to 2.98 Å [cuboctahedron]"}, "shortest_distances_of_other_pairs_Å": {"Pt–Sb": 3.8, "Pt–Pt": 3.99, "Sb–Sb": 3.99}, "lowest_mixture_of_other_formulas": [{"formula": "Pd5Sb", "space_group": "C2/m", "share_of_atoms": 0.542, "formation_energy_eV_per_atom": -0.315, "structure_is_by_analogy": true}, {"formula": "Pd20Sb7", "space_group": "R-3", "share_of_atoms": 0.375, "formation_energy_eV_per_atom": -0.439, "structure_is_from": "the Materials Project"}, {"formula": "PdPt3", "space_group": "Cmmm", "share_of_atoms": 0.083, "formation_energy_eV_per_atom": -0.03, "structure_is_from": "Alexandria"}], "energy_above_that_mixture_meV_per_atom": 34}, "structure": {"cell": {"a": 3.99, "c": 16.019}, "sites": [["Pd", "1a", 0, 0, 0], ["Pd", "1b", 0, 0, 0.5], ["Pd", "2g", 0, 0, 0.2527], ["Pd", "4i", 0, 0.5, 0.1227], ["Pd", "4i", 0, 0.5, 0.3754], ["Pt", "1c", 0.5, 0.5, 0], ["Sb", "1d", 0.5, 0.5, 0.5], ["Sb", "2h", 0.5, 0.5, 0.2373]], "relaxed_in": "r²SCAN", "before_relaxation": {"source": "a calculated one from the Alexandria database", "space_group": "P4/mmm", "cell": {"a": 4.02, "c": 16.205}, "sites": [["Pd", "1a", 0, 0, 0], ["Pd", "1b", 0, 0, 0.5], ["Pd", "2g", 0, 0, 0.253], ["Pd", "4i", 0, 0.5, 0.1229], ["Pd", "4i", 0, 0.5, 0.3755], ["Pt", "1c", 0.5, 0.5, 0], ["Sb", "1d", 0.5, 0.5, 0.5], ["Sb", "2h", 0.5, 0.5, 0.2379]]}}, "notes_on_the_results": {"notes": ["The relaxed crystal is itself among the listed phases, one from Alexandria.", "No lower state came from starting with parallel or opposed spins."]}, "run_times": {"relaxation_and_ground_state": ["The learned potential PET-MAD, first guess at the structure, which DFT may not use (16 atoms): 8 s on 4 vCPUs (AMD EPYC).", "r²SCAN single point, 5 runs (16 atoms): from 11 s (256 k-points, light settings) to 29 s (200 k-points, light settings) on 4 vCPUs, summing to 2.1 min.", "r²SCAN single point, 7 runs: from 14 s (16 atoms, 243 k-points, spin-polarised, light settings) to 68 s (32 atoms, 128 k-points, spin-polarised, light settings) on 16 vCPUs (Intel Xeon), summing to 3.7 min.", "r²SCAN relaxation (16 atoms, 243 k-points, 6 steps): 25 s on 16 vCPUs (Intel Xeon).", "r²SCAN single point with band energies (16 atoms, 196 k-points, bands at 111 k-points): 33 s on 16 vCPUs (Intel Xeon).", "r²SCAN single point with density of states (16 atoms, 98 k-points, 784-point k-mesh for the density of states): 16 s on 16 vCPUs (Intel Xeon).", "r²SCAN+SOC single point with density of states (16 atoms, 98 k-points, 784-point k-mesh for the density of states): 79 s on 16 vCPUs (Intel Xeon).", "Together these used 1.8 vCPU-hours."]}}